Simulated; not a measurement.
{"material": "perovskite BaTiO₃ with 1 Al for Ti and 1 Ta for Ti in 8 formula units, in the lowest arrangement found, stress-free", "wanted": "its permittivity, soft modes and gap, as a capacitor's dielectric", "series": ["perovskite ATiO₃ with 1 Al for Ti and 1 Ta for Ti in 8 formula units, in the lowest arrangement found, stress-free: A changes", "perovskite BaTiO₃ with 1 Al for Ti and 1 M for Ti in 8 formula units, in the lowest arrangement found, stress-free: M changes", "perovskite BaTiO₃ with 1 Al for Ti in 8 formula units, made neutral, in the lowest arrangement found, stress-free: what makes it neutral changes", "perovskite BaTiO₃ with 1 M for Ti and 1 Ta for Ti in 8 formula units, in the lowest arrangement found, stress-free: M changes", "perovskite BaMO₃ with 1 Al for M and 1 Ta for M in 8 formula units, in the lowest arrangement found, stress-free: M changes"], "method": "Plane-wave PAW DFT in VASP 6.6.1 (a patched build, r10), at 0 K and without spin, in a neutral periodic cell, Ba₈Ti₆AlTaO₂₄. It has a cutoff of 600 eV, mostly the GW potentials, a correction for Pulay stress, and 8 k-points, moved a quarter of a step off Γ. The learned potential PET-MAD relaxed all 3 distinct arrangements of the added and missing atoms. It then searched for distortions from 40 shaken starts, and PBEsol relaxed its lowest 3 minima and went on from the lowest. As the cell repeats, its added Ta and Al atoms form endless rows of sites under 4 Å apart. Each functional relaxed the atoms and the lattice itself, and went on downhill wherever a vibration at Γ was unstable, alone or with a strain, whose stiffness was taken from the learned potential. So only distortions with this cell's period were tried. Force constants are by central differences: along all 117 directions in PBEsol, and along the soft and polar ones (11 in r²SCAN+rVV10 and 15 in the LDA) in the others, with PBEsol's between the rest. Optical permittivities and Born charges are by perturbation theory, which VASP doesn't have for meta-GGAs. So each permittivity that is labelled r²SCAN+rVV10 has that functional's structure and forces, but PBEsol's optical part and Born charges on that structure. For fields of 1 MV/cm, the atoms are relaxed at fixed strain under the field's forces on their zero-field Born charges, with the symmetry that the field leaves. Gaps are on a finer mesh through Γ. A hybrid's is for the r²SCAN+rVV10 structure, as PBEsol's gap there plus the hybrid's change from it on a coarse mesh. The dielectric-dependent hybrid is PBE0 with its share of exact exchange set to 1 over PBEsol's mean optical permittivity there.", "definitions": "Permittivities are relative and at fixed strain, for one domain with classical ions at 0 K, and have no part from moving walls, hopping defects or carriers. a, b and c are the conventional axes of the ideal perovskite structure, as this cell deforms them. Where it shears them, values along a, b and c are along the three perpendicular directions that lie nearest to them. A mean is a third of the trace. A numerical range is for every force constant being 0.1 eV/Å² stiffer or softer, and a permittivity is given as over a value where a direction that carries a dipole is too flat to resolve. The permittivity between two fields is the change in electric displacement over the change in field, each applied to the relaxed cell. An axis's soft mode is the lowest transverse vibration that gives at least a tenth of the ions' permittivity along it, or else the one that gives most. Where several give about a tenth, a slight change in the forces can change which that is. A negative frequency is an imaginary one. A polar distortion is one that allows a polarisation which the ions on their ideal sites wouldn't, and may be only a dopant's off-centring. Shifts are from the nearest ideal sites, less the anions' mean shift. Their polarisation has no part from the electrons, and includes that of the atoms that move around a dopant or vacancy, which isn't ferroelectricity. Space groups hold within 0.012 Å, and coordinations are Hoppe's effective ones. A cell's framework is the bonds of the cations on Ti's sites, up to 1.3 times each one's mean length. The cell counts as its phase while it keeps most of the ideal framework's bonds, gains few others, and keeps roughly its shape, so it may be tilted, distorted, or rebuilt around a dopant.", "known_errors": ["Against measurements, where the first method is judged by marks that were set beforehand. In these checks alone, a cell with any polar distortion counts as having a 1/ε of 0, since none of the measured crystals is ferroelectric.", "1/ε of titanates and KTaO₃ at room temperature, in r²SCAN+rVV10, PBEsol and the LDA: 5 values are off by a mean 46%, 61% and 32%, or with signs −43%, −61% and −12% (mark 20%). That misses. Scored again afterwards, with each polar cell's own permittivity: 5 values are off by a mean 36%, 42% and 32%, or with signs −33%, −41% and −12%.", "1/ε of rutile, titanates and BaZrO₃ under 50 K, in r²SCAN+rVV10, PBEsol and the LDA: 6 values are off by a mean 32%, 49% and 31%, or with signs −27%, −49% and −2.7% (mark 20%). That misses.", "1/ε between undoped oxides or their axes, in r²SCAN+rVV10, PBEsol and the LDA: 20 changes are off by 23%, 24% and 26% of their mean size (mark 50%); the sign is right in 20, 20 and 20 of 20 (mark 80%). That passes. Scored again afterwards, with each polar cell's own permittivity: 20 changes are off by 24%, 26% and 26% of their mean size; the sign is right in 20, 19 and 20 of 20.", "1/ε with doping or alloying, in rutile, perovskites and MgO, where Al in rutile has only a sign, in r²SCAN+rVV10, PBEsol and the LDA: 7 changes are off by 132%, 122% and 136% of their mean size (mark 50%); the sign is right in 8, 5 and 7 of 10 (mark 80%). That misses. Scored again afterwards, with each polar cell's own permittivity: 7 changes are off by 62%, 72% and 63% of their mean size; the sign is right in 8, 6 and 7 of 10.", "Whether a crystal, alloy or strained film is ferroelectric when cold, in r²SCAN+rVV10, PBEsol and the LDA: it's right in 17, 15 and 17 of 19 (mark 80%). That passes.", "SrTiO₃'s permittivity between ±1 MV/cm at room temperature, from a fit that is probably extrapolated, and which of two directions in rutile a field lowers more, in r²SCAN+rVV10, PBEsol and the LDA: 1 value is off by 39%, 54% and 17%, or with signs 39%, 54% and 17% (mark 30%); the sign is right in 1, 1 and 1 of 1 (mark 100%). That misses.", "Undoped oxides' soft modes at room temperature, in r²SCAN+rVV10, PBEsol and the LDA: 11 values are off by a mean 17%, 27% and 15%, or with signs −14%, −27% and −9% (mark 15%). That misses.", "Undoped oxides' lattice constants at room temperature, in r²SCAN+rVV10, PBEsol and the LDA: 12 values are off by a mean 0.2%, 0.3% and 1.2%, or with signs −0.2%, −0.3% and −1.2% (mark 0.5%). That passes.", "Undoped oxides' optical permittivity, which for the first method is PBEsol's on its structure, in r²SCAN+rVV10, PBEsol and the LDA: 7 values are off by a mean 15%, 16% and 15%, or with signs 15%, 16% and 15% (mark 10%). That misses.", "Undoped oxides' gaps, mostly optical ones, in HSE06, the dielectric-dependent hybrid, r²SCAN+rVV10, PBEsol and the LDA: 18 values are off by a mean 8%, 6%, 29%, 42% and 40%, or with signs −2.6%, 3.0%, −29%, −42% and −40% (mark 10%); 11 changes are off by 38%, 20%, 38%, 48% and 43% of their mean size (mark 50%); the sign is right in 10, 11, 10, 9 and 10 of 11 (mark 80%). That passes.", "A ferroelectric cell's permittivity is that of one frozen domain. So a dopant or strain that makes it more polar can lower it here, and yet raise it at room temperature, by bringing the Curie point nearer. No such permittivity has a check against measurements.", "A finer k-mesh moved a soft mode's force constant by up to 0.1 eV/Å² in rutile, anatase and SrTiO₃, which is about 3% of a permittivity of 100, and 30% of one of 1,000. Equivalent axes can differ by as much. Four cases were repeated whole on finer meshes, which moved their gaps by under 1%.", "In the first 63 repeats in Quantum ESPRESSO, with other potentials, PBEsol's 1/ε differed by a median 3%. Soft crystals differed more: KTaO₃'s permittivity was about 330 here and 2,500 there, and BaO's 109 and 75.", "A doped cell is one arrangement, and not an average over them. So the arrangement, and the cell's shape, can decide the sign of a change, and of a trend with the share.", "The learned potential slightly favours polar forms. Of the first 135 cells that were searched again from another seed, two ended lower, by 1 and 4 meV per formula unit. "], "doubts": ["Some of these results are doubtful; see the notes after them."], "static_permittivity_along_a_b_c": {"r²SCAN+rVV10": [67.9, 41.6, 67.9], "PBEsol": [73.5, 47.4, 73.5], "LDA": [90.5, 86.5, 90.5]}, "mean_static_permittivity": {"r²SCAN+rVV10": 59.1, "PBEsol": 64.8, "LDA": 89.2}, "principal_static_permittivities": {"r²SCAN+rVV10": [37.4, 67.1, 72.9], "PBEsol": [42.5, 73.2, 78.6], "LDA": [67.9, 96.2, 103]}, "optical_permittivity_along_a_b_c": {"PBEsol on the r²SCAN+rVV10 structure": [5.77, 5.69, 5.77], "PBEsol": [5.8, 5.74, 5.8], "LDA": [5.92, 5.97, 5.92]}, "along c (the most polarisable axis in PBEsol)": {"static_permittivity's_numerical_range": {"r²SCAN+rVV10": [66.0, 69.9], "PBEsol": [71.2, 75.8], "LDA": [87.0, 94.4]}, "permittivity_between_fields_of_±1_MV_per_cm": {"r²SCAN+rVV10": 108, "PBEsol": 108, "LDA": 160}, "polarisation_gained_in_each_field_uC_per_cm2": {"r²SCAN+rVV10": [13.85, 5.01], "PBEsol": [13.76, 5.28], "LDA": [22.39, 5.74]}, "energy_stored_in_each_field_J_per_cm3": {"r²SCAN+rVV10": [5.47, 2.39], "PBEsol": [5.84, 2.52], "LDA": [3.07, 2.63]}}, "soft_mode_along_a_b_c_per_cm": {"r²SCAN+rVV10": [149, 182, 149], "PBEsol": [140, 212, 140], "LDA": [121, 123, 121]}, "its_share_of_the_ions'_permittivity": {"r²SCAN+rVV10": [0.15, 0.13, 0.15], "PBEsol": [0.25, 0.15, 0.25], "LDA": [0.24, 0.14, 0.24]}, "the_cell's_lowest_and_highest_optical_vibration_per_cm": {"PBEsol": [97, 805]}, "gap_eV": {"r²SCAN+rVV10": 2.35, "PBEsol": 1.99, "LDA": 1.9, "HSE06": 3.45, "dielectric-dependent hybrid": 3.52}, "dielectric-dependent_hybrid's_share_of_exact_exchange": 0.174, "space_group": {"r²SCAN+rVV10": "Cm, with a polar distortion", "PBEsol": "Cm, with a polar distortion", "LDA": "Cm, with a polar distortion"}, "a_b_c_A": {"r²SCAN+rVV10": [3.993, 4.005, 3.993], "PBEsol": [3.982, 3.99, 3.982], "LDA": [3.948, 3.943, 3.948]}, "angles_deg": {"r²SCAN+rVV10": [90.1, 90.0, 89.9], "PBEsol": [90.1, 90.0, 89.9], "LDA": [90.0, 90.0, 90.0]}, "volume_per_formula_unit_A3": {"r²SCAN+rVV10": 63.84, "PBEsol": 63.25, "LDA": 61.47}, "mean_polar_shift_of_Ti_along_a_b_c_A": {"r²SCAN+rVV10": [0.061, 0.104, -0.061], "PBEsol": [0.059, 0.098, -0.059], "LDA": [0.045, 0.065, -0.045]}, "polarisation_of_the_ions'_shifts_by_formal_charges_uC_per_cm2": {"r²SCAN+rVV10": 14.2, "PBEsol": 13.7, "LDA": 9.9}, "mean_angle_at_the_anions_that_join_octahedra_deg": {"r²SCAN+rVV10": 175.1, "PBEsol": 175.2, "LDA": 176.5}, "what_explains_them_in_r²SCAN+rVV10": {"by_element": {"Ba": {"mean_bond_A": 2.823, "shortest_bond_A": 2.749, "coordination": 11.9, "largest_shift_A": 0.11, "mean_PBEsol_born_charge_along_a_b_c_e": [2.79, 2.82, 2.79]}, "Ti": {"mean_bond_A": 1.963, "shortest_bond_A": 1.857, "coordination": 5.4, "largest_shift_A": 0.17, "mean_PBEsol_born_charge_along_a_b_c_e": [6.23, 6.24, 6.23]}, "Ta": {"mean_bond_A": 1.996, "shortest_bond_A": 1.984, "coordination": 6.0, "largest_shift_A": 0.04, "mean_PBEsol_born_charge_along_a_b_c_e": [7.95, 6.24, 7.95]}, "Al": {"mean_bond_A": 2.0, "shortest_bond_A": 1.987, "coordination": 6.0, "largest_shift_A": 0.04, "mean_PBEsol_born_charge_along_a_b_c_e": [4.18, 3.99, 4.18]}, "O": {"largest_shift_A": 0.05, "mean_PBEsol_born_charge_along_a_b_c_e": [-2.99, -2.92, -2.99]}}, "framework's_bonds": {"ideal": 48, "lost": 0, "new": 0}, "valence_edge": {"over_the_mean_potential_at_the_oxygen_cores_eV": 122.24, "elements'_shares": {"O": 0.99}}, "conduction_edge": {"over_the_mean_potential_at_the_oxygen_cores_eV": 124.59, "elements'_shares": {"Ti": 0.78, "Ta": 0.14, "O": 0.07}}}, "changes": {"from": "perovskite BaTiO₃, stress-free", "1000 over the mean static permittivity": {"r²SCAN+rVV10": -3.6, "PBEsol": -2.5, "LDA": 0.0, "methods_agree_on_the_sign": "too close to tell"}, "the permittivity between fields of ±1 MV/cm along the most polarisable axis": {"r²SCAN+rVV10": 54.6, "PBEsol": 41.6, "LDA": -99.0, "methods_agree_on_the_sign": "no"}, "the gap, in eV": {"r²SCAN+rVV10": -0.4, "PBEsol": -0.33, "LDA": -0.23, "HSE06": -0.42, "dielectric-dependent hybrid": -0.36, "methods_agree_on_the_sign": "yes"}}, "r²SCAN+rVV10_structure": {"cell_A": [[7.985, 0.005, -0.002], [0.005, 8.01, -0.005], [-0.002, -0.005, 7.985]], "fractional_positions": {"Ba": "0.0012 0.9961 0.9988; 0.0011 0.9960 0.4982; 0.0013 0.5089 0.9987; 0.0012 0.5088 0.4980; 0.5018 0.9960 0.9989; 0.5012 0.9959 0.4988; 0.5020 0.5088 0.9988; 0.5013 0.5091 0.4987", "Ti": "0.2599 0.2596 0.2489; 0.2563 0.7606 0.2491; 0.7602 0.2589 0.2398; 0.7511 0.2596 0.7401; 0.7560 0.7591 0.2440; 0.7509 0.7606 0.7437", "Ta": "0.2506 0.2501 0.7494", "Al": "0.2508 0.7506 0.7492", "O": "0.2481 0.2484 0.0004; 0.9940 0.2467 0.2519; 0.2476 0.9948 0.2499; 0.2480 0.2484 0.5010; 0.9996 0.2484 0.7519; 0.2498 0.9994 0.7502; 0.2492 0.7489 0.0006; 0.9945 0.7473 0.2509; 0.2476 0.4912 0.2499; 0.2491 0.7489 0.5004; 0.9994 0.7489 0.7508; 0.2498 0.4988 0.7502; 0.7481 0.2467 0.0060; 0.4921 0.2468 0.2520; 0.7474 0.9927 0.2526; 0.7480 0.2468 0.5079; 0.4990 0.2484 0.7520; 0.7501 0.9948 0.7524; 0.7491 0.7473 0.0055; 0.4962 0.7474 0.2509; 0.7475 0.4930 0.2525; 0.7491 0.7474 0.5038; 0.4996 0.7489 0.7509; 0.7501 0.4912 0.7524"}}, "notes_on_the_results": {"doubts": ["In r²SCAN+rVV10, PBEsol and the LDA a field of 1 MV/cm seems to switch the cell to another polarisation or form, which may even lie slightly lower, so the permittivity between the fields includes that jump, and may not be reversible.", "In r²SCAN+rVV10, PBEsol and the LDA the cell is polar, so its permittivity may be a frozen ferroelectric's, and far from that at room temperature."]}, "run_times": ["a search with the learned potential PET-MAD (40 atoms): 255 s on 16 vCPUs (AMD EPYC).", "PBEsol relaxation in VASP, 5 runs (40 atoms): 300 to 1,285 s each on 32 vCPUs (AMD EPYC).", "PBEsol forces on displaced atoms in VASP, 8 runs (40 atoms): 1,414 to 2,131 s each on 32 vCPUs (AMD EPYC).", "r²SCAN+rVV10 relaxation in VASP (40 atoms): 1,415 s on 32 vCPUs (Intel Xeon).", "PBEsol permittivity and Born charges by perturbation theory in VASP, 2 runs (40 atoms): 1,998 to 2,054 s each on 32 vCPUs (AMD EPYC).", "r²SCAN+rVV10 forces on displaced atoms in VASP, 5 runs (40 atoms): 909 to 1,231 s each on 32 vCPUs (AMD EPYC, Intel Xeon).", "r²SCAN+rVV10 relaxation under constant forces in VASP, 5 runs (40 atoms): 732 to 1,804 s each on 32 vCPUs (AMD EPYC, Intel Xeon).", "r²SCAN+rVV10 levels on a fine mesh in VASP (40 atoms): 1,138 s on 32 vCPUs (AMD EPYC).", "PBEsol relaxation under constant forces in VASP, 2 runs (40 atoms): 584 to 650 s each on 32 vCPUs (AMD EPYC, Intel Xeon).", "PBEsol levels on a fine mesh in VASP, 2 runs (40 atoms): 480 to 633 s each on 32 vCPUs (AMD EPYC).", "LDA relaxation in VASP (40 atoms): 455 s on 32 vCPUs (Intel Xeon).", "LDA forces on displaced atoms in VASP, 2 runs (40 atoms): 983 to 1,308 s each on 32 vCPUs (AMD EPYC, Intel Xeon).", "LDA permittivity and Born charges by perturbation theory in VASP (40 atoms): 2,258 s on 32 vCPUs (AMD EPYC).", "LDA relaxation under constant forces in VASP, 2 runs (40 atoms): 380 to 1,181 s each on 32 vCPUs (Intel Xeon).", "LDA levels on a fine mesh in VASP (40 atoms): 771 s on 32 vCPUs (AMD EPYC).", "HSE06 single point in VASP (40 atoms): 4,593 s on 32 vCPUs (Intel Xeon).", "dielectric-dependent hybrid single point in VASP (40 atoms): 1,617 s on 32 vCPUs (AMD EPYC)."]}